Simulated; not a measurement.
{"material": "amorphous SiO₂/largely crystalline HfO₂ with an oxide layer of 50% Ga and 50% Zr", "family": "dipole layers between amorphous silica and largely crystalline hafnia", "design": {"dopant": "Zr", "codopant": "Ga", "share": 50}, "added_cations_1e14_per_cm2": {"Ga": 3.63, "Zr": 3.63}, "method": "Learned potentials made this structure. NEP89 quenched the two films, and PET-MAD relaxed them, and then, with every mass set to 25 u, melted the middle of the stack at 5000 K, held it at 3200 K for 4.5 ps, cooled it to 1400 K in 9 ps and then to 100 K, and relaxed it. r²SCAN at 500 eV (PAW, Γ point, dipole correction) then relaxed it for up to 12 steps, towards 0.12 eV/Å. Atoms tagged 0 stayed where the potentials put them, and those tagged 2 moved as one body. The undoped stacks' and crystalline oxides' values were calculated beforehand in the DFT code, with the same PAW files. A threshold shift is the vacuum step of a blank, which is the same stack with a layer of HfO₂, less this stack's.", "check_against_measurements": "This method missed its check: for six elements, differences between mean shifts were 0.32 V off, where 0.25 was allowed and predicting no change gives 0.44. That supports a large change's direction, and not its size. The other quantities are unchecked. No measured shift was compared for Ga. No measured shift was compared for Zr.", "limits": "There is no silicon channel, gate metal or fixed charge, and the layer was put at the interface by hand. The potentials have no explicit long-range electrostatics. PET-MAD's energies favour large dipoles more than r²SCAN's do, so it probably exaggerates differences between layers. The slab's free faces can set its gap. The melt's height is fixed by an assumed volume for each oxide, which the added thickness mostly repeats.", "note": "This is one small glass. Its step scatters from glass to glass by 0.6 to 1.2 V, depending on the layer, so only the mean of many is a prediction. A state's shares are as the DFT code divides it among the atoms, and another division would give other shares.", "zero_of_the_shifts": "The blank only adds HfO₂ to HfO₂, which should shift nothing, yet its vacuum step lies 0.26 ± 0.05 V from that of the stack with no layer, for an unknown cause. So the zero of these shifts is unsure by about that much, and those from the blank were mostly more negative than the measured ones.", "threshold_shift_of_all_cells_V": {"mean": 0.006, "standard_error": 0.062, "cells": 125, "mean_from_the_stack_with_no_layer": 0.278}, "r2SCAN": {"vacuum_step_hafnia_less_silica_eV": -1.66, "slab_gap_eV": 3.544, "highest_filled_state_shares": {"O": 0.95, "Si": 0.0, "Hf": 0.04, "Ga": 0.0, "Zr": 0.01}, "lowest_empty_state_shares": {"O": 0.45, "Si": 0.0, "Hf": 0.55, "Ga": 0.0, "Zr": 0.0}, "threshold_shift_V": -0.246, "largest_force_left_eV_per_angstrom": 0.049, "dopants": {"Ga": {"effective_coordination_number": 3.71, "oxygen_bond_angstrom": 1.849, "share_of_its_oxygens_on_Si": 0.47, "share_of_its_oxygens_on_Hf": 0.47}, "Zr": {"effective_coordination_number": 5.62, "oxygen_bond_angstrom": 2.097, "share_of_its_oxygens_on_Si": 0.27, "share_of_its_oxygens_on_Hf": 0.77}}, "Si_O_Si_bridges": 39, "oxygens_on_one_Si": 18, "O_O_bonds": 0}, "structure_from_the_learned_potentials": {"cell_angstrom": [10.5, 10.5, 29.0], "elements": "O O O O O Si O Si O O O O Si O Si O Si O Si O O O O Si O Si Si Si O Si O O O Si O Si Si O Si Si O O Si O O Si O Si O O O O O O O Si Si O O O O Si O O O O O O Si O O Si O Hf O O O O Hf Hf O O Hf O O Hf O O Hf O Hf O O O O O Hf O Hf O O O O O O O Hf O O O Hf Hf Hf O O Hf O Hf Hf O O O Hf Hf Hf O O O O O O Hf Hf Hf O O Hf O O O O O O Hf O O O Ga Zr O Zr O O O O O O O O Zr O O Zr Ga Ga Ga", "tags": "0001011101010110011000000001011011100000001011011100110001011111101111011222212112112211212122221211222212212112211212122211112221121112111112121111111111111111111111", "positions_angstrom": [[1.98, 3.914, 7.993], [7.871, 2.614, 8.111], [5.545, 5.747, 6.615], [4.87, 8.045, 10.378], [4.013, 0.08, 6.035], [10.492, 1.634, 11.373], [3.556, 3.983, 10.939], [0.278, 4.797, 11.647], [9.98, 6.447, 5.233], [8.068, 5.778, 14.5], [4.756, 4.007, 8.383], [7.286, 3.868, 12.772], [0.583, 4.335, 8.723], [6.942, 9.694, 9.972], [3.86, 8.769, 11.434], [0.914, 9.46, 8.973], [7.845, 2.907, 6.496], [9.646, 5.783, 12.196], [2.001, 0.033, 9.57], [8.814, 4.104, 5.975], [8.344, 1.584, 5.661], [6.611, 7.559, 8.292], [1.002, 4.284, 5.579], [5.262, 9.753, 6.651], [1.362, 9.98, 6.459], [8.335, 0.04, 6.183], [10.143, 5.045, 6.074], [0.124, 3.461, 15.535], [5.351, 8.254, 6.028], [8.942, 6.119, 18.97], [3.788, 4.536, 13.753], [2.798, 0.661, 8.287], [5.937, 5.133, 10.656], [6.913, 3.934, 11.216], [1.642, 4.795, 12.517], [9.176, 7.733, 5.872], [5.084, 4.227, 6.813], [10.095, 8.07, 7.168], [2.203, 3.553, 6.405], [0.196, 9.522, 7.524], [6.27, 3.27, 6.245], [4.989, 9.603, 8.238], [2.991, 3.851, 12.502], [9.394, 0.018, 7.438], [9.034, 1.313, 10.444], [4.892, 3.978, 10.024], [2.123, 1.965, 6.1], [1.987, 8.115, 13.643], [10.396, 3.198, 11.678], [8.262, 3.861, 10.334], [6.756, 10.362, 6.522], [8.835, 9.25, 5.254], [2.822, 7.802, 12.259], [4.734, 9.589, 12.522], [10.26, 2.956, 8.895], [2.582, 0.539, 6.687], [6.294, 7.138, 6.745], [2.992, 9.821, 10.581], [7.734, 7.048, 6.064], [2.498, 7.191, 14.899], [10.21, 3.408, 17.091], [7.746, 4.212, 14.301], [9.389, 6.378, 17.457], [8.966, 8.81, 11.878], [1.203, 1.145, 10.452], [10.331, 5.324, 7.676], [5.894, 2.764, 10.611], [0.711, 5.11, 10.108], [8.778, 2.647, 9.417], [0.41, 7.67, 13.774], [3.7, 4.014, 5.997], [5.895, 8.703, 9.271], [10.261, 0.834, 18.065], [1.889, 7.337, 22.239], [5.387, 0.654, 23.767], [0.139, 0.968, 21.94], [5.386, 3.461, 23.704], [9.514, 4.749, 19.574], [8.89, 2.087, 22.234], [7.092, 1.118, 19.284], [3.772, 0.545, 18.93], [1.887, 0.654, 23.762], [6.457, 4.384, 19.844], [1.516, 1.822, 20.019], [5.39, 8.714, 23.713], [5.39, 7.338, 22.243], [2.789, 2.284, 12.86], [1.569, 6.681, 17.399], [3.64, 10.003, 23.338], [1.614, 9.574, 19.312], [0.14, 10.005, 23.336], [5.494, 2.295, 20.147], [3.638, 0.969, 21.947], [8.889, 5.902, 23.764], [5.384, 5.901, 23.766], [7.143, 8.746, 21.761], [0.038, 3.14, 19.017], [0.138, 6.221, 21.944], [0.069, 0.119, 19.888], [5.35, 7.548, 20.128], [1.887, 5.901, 23.76], [3.638, 6.221, 21.944], [1.885, 3.461, 23.699], [7.138, 6.222, 21.951], [3.744, 8.834, 17.639], [3.632, 3.491, 21.749], [0.136, 4.75, 23.329], [1.06, 2.263, 15.064], [0.138, 8.741, 21.758], [2.63, 7.208, 19.887], [2.847, 5.775, 18.507], [3.635, 4.751, 23.33], [5.387, 2.087, 22.238], [8.568, 10.01, 19.427], [1.968, 4.017, 18.932], [7.14, 10.004, 23.342], [4.617, 0.85, 14.883], [1.887, 2.086, 22.231], [7.154, 8.336, 19.55], [1.892, 8.712, 23.708], [8.887, 3.463, 23.703], [0.134, 3.492, 21.746], [2.574, 1.034, 14.449], [4.696, 0.24, 16.918], [8.958, 7.428, 13.218], [2.114, 9.708, 13.905], [7.137, 3.495, 21.751], [7.139, 0.972, 21.953], [8.89, 8.713, 23.716], [9.026, 7.39, 20.046], [7.282, 6.057, 19.092], [7.137, 4.752, 23.335], [9.06, 9.936, 17.021], [3.567, 2.49, 19.219], [6.712, 0.744, 17.451], [8.893, 0.655, 23.764], [5.526, 4.118, 16.838], [6.097, 6.006, 16.611], [5.916, 9.965, 19.656], [2.635, 0.398, 16.437], [0.813, 4.945, 15.259], [3.647, 8.745, 21.757], [3.622, 5.014, 16.63], [8.89, 7.34, 22.244], [0.354, 8.984, 16.769], [8.646, 0.422, 15.429], [8.995, 1.996, 20.085], [2.786, 5.368, 15.032], [7.012, 7.521, 15.808], [5.728, 9.214, 15.796], [3.838, 9.004, 19.656], [4.652, 4.6, 19.057], [7.464, 0.634, 12.876], [6.974, 8.179, 13.774], [7.602, 8.521, 17.575], [6.64, 3.594, 15.289], [9.17, 3.24, 14.538], [4.375, 2.425, 17.383], [10.272, 0.856, 12.75], [5.996, 10.001, 13.923], [6.975, 3.376, 18.315], [8.977, 8.054, 15.375], [0.213, 6.978, 16.022], [8.03, 10.214, 11.287], [8.944, 1.29, 13.91], [1.958, 9.532, 17.453]]}, "structure_after_r2SCAN": {"cell_angstrom": [10.5, 10.5, 29.0], "elements": "O O O O O Si O Si O O O O Si O Si O Si O Si O O O O Si O Si Si Si O Si O O O Si O Si Si O Si Si O O Si O O Si O Si O O O O O O O Si Si O O O O Si O O O O O O Si O O Si O Hf O O O O Hf Hf O O Hf O O Hf O O Hf O Hf O O O O O Hf O Hf O O O O O O O Hf O O O Hf Hf Hf O O Hf O Hf Hf O O O Hf Hf Hf O O O O O O Hf Hf Hf O O Hf O O O O O O Hf O O O Ga Zr O Zr O O O O O O O O Zr O O Zr Ga Ga Ga", "tags": "0001011101010110011000000001011011100000001011011100110001011111101111011222212112112211212122221211222212212112211212122211112221121112111112121111111111111111111111", "positions_angstrom": [[1.98, 3.914, 7.993], [7.871, 2.614, 8.111], [5.545, 5.747, 6.615], [4.89, 7.971, 10.297], [4.013, 0.08, 6.035], [10.549, 1.614, 11.308], [3.569, 3.938, 10.856], [0.353, 4.749, 11.624], [9.98, 6.447, 5.233], [8.246, 5.722, 14.447], [4.756, 4.007, 8.383], [7.398, 3.86, 12.707], [0.583, 4.335, 8.723], [6.951, 9.672, 9.975], [3.895, 8.692, 11.35], [0.914, 9.46, 8.973], [7.845, 2.907, 6.496], [9.705, 5.726, 12.138], [2.025, 0.009, 9.555], [8.814, 4.104, 5.975], [8.344, 1.584, 5.661], [6.611, 7.559, 8.292], [1.002, 4.284, 5.579], [5.262, 9.753, 6.651], [1.362, 9.98, 6.459], [8.335, 0.04, 6.183], [10.143, 5.045, 6.074], [0.299, 3.345, 15.402], [5.351, 8.254, 6.028], [9.161, 5.926, 18.76], [3.941, 4.496, 13.607], [2.798, 0.661, 8.287], [5.953, 5.125, 10.635], [6.953, 3.942, 11.177], [1.714, 4.716, 12.49], [9.176, 7.733, 5.872], [5.084, 4.227, 6.813], [10.095, 8.07, 7.168], [2.203, 3.553, 6.405], [0.196, 9.522, 7.524], [6.27, 3.27, 6.245], [4.989, 9.603, 8.238], [3.076, 3.789, 12.424], [9.394, 0.018, 7.438], [9.078, 1.295, 10.396], [4.927, 3.961, 10.0], [2.123, 1.965, 6.1], [2.098, 8.01, 13.525], [10.428, 3.165, 11.641], [8.294, 3.874, 10.293], [6.756, 10.362, 6.522], [8.835, 9.25, 5.254], [2.897, 7.672, 12.141], [4.795, 9.501, 12.419], [10.26, 2.956, 8.895], [2.582, 0.539, 6.687], [6.294, 7.138, 6.745], [3.005, 9.765, 10.55], [7.734, 7.048, 6.064], [2.644, 7.109, 14.781], [10.399, 3.273, 16.954], [7.924, 4.16, 14.215], [9.547, 6.2, 17.234], [9.136, 8.778, 11.729], [1.272, 1.167, 10.399], [10.331, 5.324, 7.676], [5.94, 2.76, 10.592], [0.77, 5.105, 10.098], [8.788, 2.641, 9.401], [0.54, 7.545, 13.655], [3.7, 4.014, 5.997], [5.909, 8.698, 9.248], [10.539, 0.636, 17.844], [2.176, 7.124, 22.001], [5.673, 0.441, 23.529], [0.425, 0.754, 21.702], [5.672, 3.248, 23.467], [9.748, 4.573, 19.377], [9.176, 1.874, 21.996], [7.34, 0.933, 19.086], [4.036, 0.383, 18.73], [2.173, 0.441, 23.524], [6.689, 4.219, 19.654], [1.793, 1.622, 19.806], [5.677, 8.501, 23.475], [5.677, 7.125, 22.005], [2.906, 2.222, 12.776], [1.73, 6.521, 17.255], [3.926, 9.79, 23.1], [1.885, 9.388, 19.1], [0.427, 9.792, 23.098], [5.753, 2.117, 19.921], [3.925, 0.755, 21.709], [9.176, 5.688, 23.526], [5.671, 5.687, 23.528], [7.43, 8.533, 21.524], [0.293, 2.966, 18.853], [0.425, 6.007, 21.707], [0.335, -0.078, 19.649], [5.598, 7.357, 19.896], [2.174, 5.688, 23.522], [3.925, 6.008, 21.706], [2.172, 3.248, 23.461], [7.425, 6.009, 21.713], [3.974, 8.637, 17.442], [3.919, 3.278, 21.511], [0.423, 4.537, 23.091], [1.2, 2.123, 14.928], [0.425, 8.528, 21.52], [2.847, 7.04, 19.73], [3.046, 5.629, 18.335], [3.922, 4.538, 23.093], [5.674, 1.873, 22.0], [8.822, 9.825, 19.169], [2.2, 3.862, 18.77], [7.427, 9.791, 23.105], [4.771, 0.757, 14.712], [2.174, 1.873, 21.993], [7.398, 8.152, 19.334], [2.179, 8.499, 23.47], [9.174, 3.249, 23.465], [0.42, 3.279, 21.508], [2.715, 0.911, 14.312], [4.893, 0.124, 16.729], [9.084, 7.41, 13.085], [2.203, 9.605, 13.749], [7.424, 3.282, 21.514], [7.426, 0.759, 21.715], [9.177, 8.5, 23.478], [9.288, 7.206, 19.811], [7.512, 5.887, 18.894], [7.424, 4.538, 23.098], [9.277, 9.751, 16.809], [3.803, 2.329, 19.026], [6.888, 0.615, 17.276], [9.18, 0.442, 23.526], [5.702, 4.01, 16.692], [6.215, 5.911, 16.451], [6.167, 9.789, 19.484], [2.823, 0.231, 16.269], [0.999, 4.818, 15.138], [3.934, 8.531, 21.519], [3.784, 4.876, 16.471], [9.177, 7.127, 22.006], [0.583, 8.807, 16.571], [8.831, 0.365, 15.328], [9.267, 1.8, 19.868], [2.944, 5.286, 14.905], [7.148, 7.404, 15.637], [5.897, 9.119, 15.615], [4.101, 8.852, 19.445], [4.882, 4.446, 18.86], [7.596, 0.564, 12.789], [7.121, 8.09, 13.599], [7.762, 8.373, 17.371], [6.838, 3.484, 15.177], [9.341, 3.188, 14.426], [4.556, 2.298, 17.18], [10.381, 0.79, 12.659], [6.119, 9.917, 13.755], [7.208, 3.261, 18.116], [9.134, 8.024, 15.237], [0.375, 6.833, 15.858], [8.154, 10.167, 11.189], [9.072, 1.238, 13.821], [2.195, 9.313, 17.244]]}, "run_times": ["melt and quench of 2 cells with the learned potential PET-MAD, 64 runs (166 atoms): 2,154 to 4,766 s each on 4 vCPUs (AMD EPYC, Intel Xeon).", "r²SCAN relaxation, 128 runs (166 atoms): 99 to 749 s each on 16 vCPUs (AMD EPYC, Intel Xeon).", "HSE06 single point, 4 runs (166 atoms): 464 to 892 s each on 16 vCPUs (AMD EPYC, Intel Xeon)."]}